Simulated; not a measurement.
{"formula": "BiPS4", "space_group": "Ibca", "property": "point defect", "of": {"defect": "Cl on S's site", "site": ["S", "16f", 0.0958, 0.1108, 0.4964]}, "method": {"name": "HSE06 supercell at one k-point, with the atoms held where r²SCAN+rVV10 left them after a search in PBEsol, and corrected for its size", "program": "VASP 6.6.1, with our DFT code for the band gap and the permittivities, and pydefect 0.10.1 for the correction", "known_error": "Twenty donors' levels were 0.13 eV from measured ones on average, but the eight deeper than 0.1 eV were 0.3 off and the worst 1.2."}, "notes": ["Only the nearest neighbours are listed, so longer bonds may be left out.", "The remaining notes are on the crystal's structure and ground state.", "Without spin–orbit coupling, the gap in r²SCAN+rVV10 of a compound of Pb, Bi or Po can be far wider than the real one, as it is in PbTe and Bi₂Te₃.", "With spin–orbit coupling a gap in r²SCAN+rVV10 is usually too narrow, so it needn't be nearer the real one than the gap without."], "caution": "The crystal's structure or ground state is in some doubt; see the notes after the results.", "values": {"host_band_gap_eV": 2.29, "stable_charges": [1, -1], "transition_levels": [{"charges": "+1/-1", "above_valence_band_eV": 2.08, "below_conduction_band_eV": 0.21}]}, "structure": {"cell": {"a": 11.058, "b": 10.6, "c": 19.535}, "sites": [["Bi", "8e", 0, 0.25, 0.1059], ["Bi", "8e", 0, 0.25, 0.3624], ["P", "8c", 0.0366, 0, 0.25], ["P", "8d", 0.25, 0.2814, 0], ["S", "16f", 0.0707, 0.0046, 0.6646], ["S", "16f", 0.0958, 0.1108, 0.4964], ["S", "16f", 0.1409, 0.1584, 0.2578], ["S", "16f", 0.2404, 0.1738, 0.0864]], "relaxed_in": "r²SCAN+rVV10", "starting_structure": "a measured one from the Crystallography Open Database"}, "ground_state": {"method": "r²SCAN+rVV10", "program": "our DFT code", "energy_above_hull_meV_per_atom": 0, "magnetic_order": "none"}, "notes_on_the_results": {"notes": ["Charges from +1 to −1 were calculated, in a supercell of 48 atoms whose images lie 10.6 Å apart. There, at one mean-value k-point, away from Γ, VASP relaxed twelve defect structures with PBEsol, and then, with r²SCAN+rVV10, the best at each charge that the defect held. A relaxation stops, often at its first step in the second functional, once it is predicted to gain under 4 meV more in the first or 8 meV in the second, and that gain is counted. One that runs out of steps may have up to 50 meV left. The size correction (after Kumagai and Oba) uses a static permittivity taken as 25 to 96 by axis. In our DFT code's perturbation theory with r²SCAN a polar vibration is too near zero in frequency to fix the permittivity, and that vibration is taken as real and very soft. Of three sites it is on the one that is lowest at a charge of +1, by 0.13 and 0.16 eV in PBEsol. Its other charges were started only there, and on another site its levels may differ. Of the four sites that S has, only three were calculated.", "VASP then ran HSE06 on three of the defect's structures and on the perfect cell, with the atoms held. Those are the states that were stable in r²SCAN or might become so, and the hybrid hasn't tested any other charge. The valence-band top is the perfect cell's highest level, moved by r²SCAN's step from its k-point to the true top, and the gap of 2.3 eV is HSE06's by our DFT code. These values leave out spin–orbit coupling, which narrows the ground state's gap by 0.38 eV.", "As the Fermi level rises through the gap, the defect's charge goes from +1 to −1. (+1/−1) lies 2.08 eV above the valence-band top and 0.21 eV below the conduction-band bottom. It takes more than one electron at once (negative U), and there the charge 0 lies 0.21 eV higher by a hydrogen-like estimate.", "Counting from the valence-band top, the study from r²SCAN+rVV10's energies, in the same gap, has (+1/−1) at 1.99 eV.", "At a charge of +1, it has 1 P at 2.08 Å, where S had 1 P at 2.05 Å and 1 Bi at 2.81 Å (of which 1 Bi is now 3.57 Å away), and lies 0.3 Å off the site. At a charge of −1, it has 2 Bi at 2.70 to 2.93 Å, 1 P at 2.83 Å and 2 S at 2.93 to 3.25 Å, where S had 1 P at 2.05 Å and 1 Bi at 2.81 Å, and lies 0.9 Å off the site, and one P atom has moved 0.7 Å off its site.", "The remaining notes are on the crystal's structure and ground state.", "An estimate puts this formula's other structure higher. It rests on a stored DFT result in our DFT code's r²SCAN+D4, shifted by a fit to the scale of our DFT code's r²SCAN+rVV10. Only the shift depends on a structure that a learned potential relaxed.", "The ground state's band edges weren't searched for again with spin–orbit coupling, so its gap with that may be too wide."]}, "run_times": {"this_property": ["Our DFT code, r²SCAN single point (48 atoms, 12 k-points): 49 s on 4 vCPUs (AMD EPYC).", "Our DFT code, r²SCAN single point (48 atoms, 32 k-points): 18 s on 16 vCPUs (AMD EPYC).", "Our DFT code, r²SCAN single point with band energies, 4 runs (48 atoms): from 14 s (12 k-points, bands at 4 k-points) to 41 s (12 k-points, bands at 37 k-points) on 16 vCPUs (AMD EPYC), summing to 89 s.", "Our DFT code, HSE06 single point with band energies (48 atoms, 9 k-points, bands at 2 k-points): 4.8 min on 32 vCPUs (AMD EPYC).", "Our DFT code, r²SCAN DFPT Γ-point phonons, permittivity and Born charges with their ground state (48 atoms, 16 k-points, further k-points of its own for the field's response): 6.0 min on 16 vCPUs (AMD EPYC).", "Our DFT code, r²SCAN DFPT Γ-point phonons with their ground state (48 atoms, 72 k-points): 21 min on 16 vCPUs (AMD EPYC).", "pydefect, finite-size charge corrections, 15 runs: 2 to 3 s each on 4 vCPUs (AMD EPYC), summing to 32 s.", "Its runs, timed or not, include those on the perfect crystal, and the semilocal search for the defect's structures."]}}